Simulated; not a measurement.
{"material": "amorphous SiO₂/largely crystalline HfO₂ with an oxide layer of 50% Ge and 50% Mo", "family": "dipole layers between amorphous silica and largely crystalline hafnia", "design": {"dopant": "Mo", "codopant": "Ge", "share": 50}, "added_cations_1e14_per_cm2": {"Ge": 3.63, "Mo": 3.63}, "method": "Learned potentials made this structure. NEP89 quenched the two films, and PET-MAD relaxed them, and then, with every mass set to 25 u, melted the middle of the stack at 5000 K, held it at 3200 K for 4.5 ps, cooled it to 1400 K in 9 ps and then to 100 K, and relaxed it. r²SCAN at 500 eV (PAW, Γ point, dipole correction) then relaxed it for up to 12 steps, towards 0.12 eV/Å. Atoms tagged 0 stayed where the potentials put them, and those tagged 2 moved as one body. The undoped stacks' and crystalline oxides' values were calculated beforehand in the DFT code, with the same PAW files. A threshold shift is the vacuum step of a blank, which is the same stack with a layer of HfO₂, less this stack's.", "check_against_measurements": "This method missed its check: for six elements, differences between mean shifts were 0.32 V off, where 0.25 was allowed and predicting no change gives 0.44. That supports a large change's direction, and not its size. The other quantities are unchecked. No measured shift was compared for Ge. No measured shift was compared for Mo.", "limits": "There is no silicon channel, gate metal or fixed charge, and the layer was put at the interface by hand. The potentials have no explicit long-range electrostatics. PET-MAD's energies favour large dipoles more than r²SCAN's do, so it probably exaggerates differences between layers. The slab's free faces can set its gap. The melt's height is fixed by an assumed volume for each oxide, which the added thickness mostly repeats.", "note": "This is one small glass. Its step scatters from glass to glass by 0.6 to 1.2 V, depending on the layer, so only the mean of many is a prediction. A state's shares are as the DFT code divides it among the atoms, and another division would give other shares.", "zero_of_the_shifts": "The blank only adds HfO₂ to HfO₂, which should shift nothing, yet its vacuum step lies 0.26 ± 0.05 V from that of the stack with no layer, for an unknown cause. So the zero of these shifts is unsure by about that much, and those from the blank were mostly more negative than the measured ones.", "threshold_shift_of_all_cells_V": {"mean": -0.362, "standard_error": 0.067, "cells": 127, "mean_from_the_stack_with_no_layer": -0.097}, "r2SCAN": {"vacuum_step_hafnia_less_silica_eV": -0.276, "slab_gap_eV": 2.171, "highest_filled_state_shares": {"Si": 0.0, "O": 0.95, "Hf": 0.05, "Mo": 0.0, "Ge": 0.0}, "lowest_empty_state_shares": {"Si": 0.01, "O": 0.37, "Hf": 0.04, "Mo": 0.58, "Ge": 0.0}, "threshold_shift_V": -0.686, "largest_force_left_eV_per_angstrom": 0.113, "dopants": {"Ge": {"effective_coordination_number": 3.95, "oxygen_bond_angstrom": 1.76, "share_of_its_oxygens_on_Si": 0.33, "share_of_its_oxygens_on_Hf": 0.47}, "Mo": {"effective_coordination_number": 4.01, "oxygen_bond_angstrom": 1.8, "share_of_its_oxygens_on_Si": 0.12, "share_of_its_oxygens_on_Hf": 0.53}}, "Si_O_Si_bridges": 44, "oxygens_on_one_Si": 8, "O_O_bonds": 0}, "structure_from_the_learned_potentials": {"cell_angstrom": [10.5, 10.5, 30.0], "elements": "Si O Si O O Si Si O Si O O O O Si O Si O O O O Si O Si O O Si Si Si O O O O Si O O Si O O O Si O O O Si O Si O O O O O O O Si Si O O O O O O O Si Si Si O Si O O Si O O Hf Hf Hf Hf Hf O O O Hf Hf O Hf Hf O O O O O O Hf O O O O O O Hf Hf O Hf O O O O O O Hf O O O Hf O Hf O Hf Hf O O O O O Hf O Hf O O O O O Hf Hf O Hf Hf O O O O O O O O O O Mo O Ge Mo O Ge O O Ge O O O O O O O Mo O Mo O Ge O O O O O", "tags": "1111001010010000000001011110000101010010101000101011001100011111111100112221222221112211211212121111121211121212221211212212121212211221211121221111111111111111111111111111", "positions_angstrom": [[6.881, 4.763, 8.992], [3.536, 3.696, 11.199], [0.827, 0.769, 11.697], [0.911, 9.88, 12.511], [0.617, 8.298, 5.721], [5.634, 7.336, 8.401], [4.744, 4.734, 11.063], [6.863, 6.361, 8.851], [0.636, 8.356, 12.928], [8.092, 10.269, 7.797], [0.619, 5.64, 5.856], [4.799, 7.752, 9.702], [3.835, 1.949, 5.23], [0.667, 4.243, 6.687], [4.625, 6.351, 7.575], [8.202, 0.136, 6.203], [4.425, 3.103, 7.472], [7.179, 9.641, 5.391], [0.771, 4.534, 8.285], [8.822, 2.155, 8.431], [4.677, 1.736, 8.31], [5.35, 4.511, 9.572], [8.435, 2.931, 7.064], [2.867, 9.482, 9.766], [5.964, 4.569, 12.092], [2.29, 6.086, 11.701], [3.552, 2.09, 11.242], [1.352, 7.004, 6.317], [7.817, 1.752, 6.08], [5.42, 7.312, 5.229], [9.778, 3.491, 6.364], [0.397, 8.573, 10.054], [3.579, 0.453, 5.874], [7.745, 2.701, 12.295], [2.006, 3.444, 6.254], [4.263, 9.036, 10.54], [9.753, 10.49, 5.722], [1.272, 7.04, 7.95], [1.864, 7.476, 12.364], [5.799, 8.831, 5.795], [4.059, 8.772, 12.119], [2.869, 7.014, 5.768], [2.146, 1.664, 11.931], [7.788, 0.97, 8.846], [6.238, 1.427, 8.634], [0.658, 9.84, 6.218], [7.829, 4.258, 10.203], [2.009, 0.063, 5.664], [9.781, 6.382, 9.694], [0.725, 9.852, 7.828], [8.112, 0.747, 10.386], [7.674, 10.485, 12.626], [3.978, 0.544, 7.452], [3.627, 3.347, 6.076], [9.583, 7.774, 10.536], [0.796, 0.579, 10.088], [5.976, 8.555, 7.388], [4.214, 4.76, 5.477], [7.401, 4.099, 7.587], [6.459, 6.428, 14.432], [9.79, 7.686, 12.186], [3.874, 1.656, 9.729], [7.536, 4.231, 11.805], [0.728, 5.968, 9.039], [8.378, 1.275, 11.912], [3.953, 6.076, 11.639], [1.283, 9.726, 9.352], [8.175, 8.526, 10.329], [4.566, 9.791, 5.313], [4.319, 6.324, 5.973], [9.959, 1.474, 12.176], [1.811, 5.88, 10.209], [6.884, 4.311, 23.239], [9.471, 2.558, 24.338], [4.221, 9.56, 24.33], [0.402, 9.644, 20.553], [9.473, 9.557, 24.335], [8.324, 0.811, 24.763], [5.474, 6.059, 22.754], [2.753, 6.06, 22.95], [1.637, 4.311, 23.242], [2.711, 7.492, 19.288], [4.361, 8.093, 20.338], [5.476, 2.434, 20.595], [9.47, 6.056, 24.337], [5.515, 4.314, 24.714], [8.132, 4.485, 17.282], [0.643, 7.471, 17.037], [0.264, 7.813, 24.704], [3.623, 5.644, 20.032], [1.356, 5.988, 19.026], [1.637, 7.811, 23.234], [1.857, 5.0, 15.685], [8.323, 4.311, 24.766], [6.194, 2.974, 18.69], [0.264, 4.306, 24.711], [3.53, 7.295, 17.528], [9.802, 0.746, 19.638], [0.198, 5.8, 20.64], [5.358, 6.127, 20.696], [1.537, 4.406, 21.215], [6.886, 7.806, 23.235], [6.225, 4.3, 21.064], [2.75, 2.563, 22.954], [4.042, 0.18, 17.399], [9.015, 1.855, 17.577], [1.893, 9.437, 19.119], [0.226, 2.553, 22.756], [2.22, 4.041, 19.3], [8.005, 6.057, 22.944], [6.807, 7.712, 21.051], [5.471, 2.569, 22.754], [6.887, 0.811, 23.236], [2.75, 9.561, 22.942], [5.799, 9.566, 20.617], [5.513, 0.812, 24.702], [4.878, 7.635, 13.536], [2.774, 0.793, 19.285], [8.324, 7.804, 24.763], [6.731, 0.884, 21.144], [8.0, 2.562, 22.949], [3.074, 7.814, 24.761], [7.018, 9.417, 19.044], [4.221, 2.562, 24.34], [3.448, 4.241, 17.782], [1.635, 0.81, 23.236], [3.544, 2.682, 20.08], [3.074, 0.809, 24.761], [1.689, 0.663, 21.005], [0.223, 9.562, 22.75], [5.514, 7.811, 24.707], [7.987, 7.512, 19.171], [3.607, 5.658, 16.517], [3.073, 4.314, 24.771], [4.222, 6.061, 24.34], [8.528, 10.454, 17.998], [5.473, 9.556, 22.747], [1.497, 2.125, 18.402], [4.693, 1.607, 12.298], [5.055, 8.873, 15.101], [0.23, 6.056, 22.757], [9.493, 8.832, 19.336], [0.264, 0.806, 24.71], [7.997, 9.558, 22.953], [8.367, 5.389, 12.543], [1.662, 4.932, 12.666], [5.09, 0.005, 16.003], [1.195, 7.72, 21.018], [7.035, 9.301, 11.462], [9.861, 7.966, 16.086], [5.658, 9.943, 10.537], [4.334, 1.838, 14.009], [9.705, 9.731, 16.562], [6.355, 6.058, 18.83], [2.539, 4.755, 14.141], [0.471, 8.203, 14.506], [6.739, 10.487, 16.729], [3.72, 6.163, 14.362], [5.716, 1.616, 15.1], [4.586, 0.48, 19.985], [8.331, 8.457, 14.363], [6.603, 7.881, 12.422], [8.073, 6.807, 13.859], [8.405, 7.532, 17.182], [6.543, 4.5, 17.783], [5.565, 4.858, 16.352], [10.219, 2.278, 18.768], [9.239, 6.207, 15.058], [8.856, 6.094, 20.144], [3.554, 0.5, 14.786], [3.622, 3.408, 14.177], [10.446, 3.879, 19.355]]}, "structure_after_r2SCAN": {"cell_angstrom": [10.5, 10.5, 30.0], "elements": "Si O Si O O Si Si O Si O O O O Si O Si O O O O Si O Si O O Si Si Si O O O O Si O O Si O O O Si O O O Si O Si O O O O O O O Si Si O O O O O O O Si Si Si O Si O O Si O O Hf Hf Hf Hf Hf O O O Hf Hf O Hf Hf O O O O O O Hf O O O O O O Hf Hf O Hf O O O O O O Hf O O O Hf O Hf O Hf Hf O O O O O Hf O Hf O O O O O Hf Hf O Hf Hf O O O O O O O O O O Mo O Ge Mo O Ge O O Ge O O O O O O O Mo O Mo O Ge O O O O O", "tags": "1111001010010000000001011110000101010010101000101011001100011111111100112221222221112211211212121111121211121212221211212212121212211221211121221111111111111111111111111111", "positions_angstrom": [[6.893, 4.76, 8.998], [3.621, 3.599, 11.27], [0.877, 0.687, 11.733], [0.966, 9.791, 12.54], [0.617, 8.298, 5.721], [5.634, 7.336, 8.401], [4.789, 4.667, 11.081], [6.863, 6.361, 8.851], [0.667, 8.272, 12.981], [8.092, 10.269, 7.797], [0.619, 5.64, 5.856], [4.796, 7.718, 9.702], [3.835, 1.949, 5.23], [0.667, 4.243, 6.687], [4.625, 6.351, 7.575], [8.202, 0.136, 6.203], [4.425, 3.103, 7.472], [7.179, 9.641, 5.391], [0.771, 4.534, 8.285], [8.822, 2.155, 8.431], [4.677, 1.736, 8.31], [5.37, 4.478, 9.576], [8.435, 2.931, 7.064], [2.879, 9.439, 9.795], [6.023, 4.519, 12.09], [2.32, 5.997, 11.717], [3.627, 1.992, 11.296], [1.352, 7.004, 6.317], [7.817, 1.752, 6.08], [5.42, 7.312, 5.229], [9.778, 3.491, 6.364], [0.408, 8.548, 10.052], [3.579, 0.453, 5.874], [7.815, 2.663, 12.285], [2.006, 3.444, 6.254], [4.269, 8.973, 10.586], [9.753, 10.49, 5.722], [1.272, 7.04, 7.95], [1.876, 7.361, 12.414], [5.799, 8.831, 5.795], [4.08, 8.65, 12.152], [2.869, 7.014, 5.768], [2.21, 1.564, 11.966], [7.788, 0.97, 8.846], [6.238, 1.427, 8.634], [0.658, 9.84, 6.218], [7.853, 4.236, 10.186], [2.009, 0.063, 5.664], [9.807, 6.359, 9.719], [0.725, 9.852, 7.828], [8.132, 0.738, 10.379], [7.716, 10.427, 12.623], [3.978, 0.544, 7.452], [3.627, 3.347, 6.076], [9.605, 7.752, 10.561], [0.828, 0.541, 10.116], [5.976, 8.555, 7.388], [4.214, 4.76, 5.477], [7.401, 4.099, 7.587], [6.495, 6.257, 14.441], [9.812, 7.669, 12.207], [3.915, 1.616, 9.752], [7.594, 4.19, 11.795], [0.751, 5.96, 9.052], [8.42, 1.221, 11.915], [3.981, 6.0, 11.638], [1.299, 9.698, 9.357], [8.19, 8.49, 10.354], [4.566, 9.791, 5.313], [4.319, 6.324, 5.973], [10.001, 1.383, 12.199], [1.841, 5.845, 10.214], [7.057, 3.685, 23.302], [9.645, 1.932, 24.401], [4.394, 8.934, 24.394], [0.58, 9.035, 20.636], [9.647, 8.931, 24.398], [8.498, 0.185, 24.826], [5.648, 5.432, 22.818], [2.927, 5.434, 23.013], [1.811, 3.685, 23.305], [2.886, 6.898, 19.351], [4.511, 7.457, 20.454], [5.647, 1.826, 20.643], [9.644, 5.43, 24.4], [5.688, 3.687, 24.777], [8.28, 3.911, 17.28], [0.846, 7.108, 17.041], [0.438, 7.186, 24.767], [3.821, 5.02, 20.042], [1.52, 5.423, 19.081], [1.811, 7.185, 23.297], [1.927, 4.732, 15.676], [8.497, 3.685, 24.829], [6.302, 2.427, 18.722], [0.438, 3.68, 24.775], [3.754, 6.702, 17.609], [9.963, 0.183, 19.793], [0.371, 5.19, 20.714], [5.533, 5.506, 20.76], [1.751, 3.817, 21.271], [7.06, 7.179, 23.299], [6.409, 3.678, 21.13], [2.924, 1.936, 23.017], [4.061, -0.132, 17.44], [9.034, 1.375, 17.85], [2.059, 8.842, 19.192], [0.4, 1.927, 22.819], [2.394, 3.471, 19.343], [8.178, 5.43, 23.007], [6.973, 7.107, 21.103], [5.645, 1.942, 22.818], [7.061, 0.184, 23.299], [2.924, 8.935, 23.006], [5.927, 8.949, 20.685], [5.687, 0.186, 24.766], [4.905, 7.465, 13.56], [2.918, 0.222, 19.346], [8.498, 7.177, 24.826], [6.898, 0.262, 21.18], [8.173, 1.936, 23.012], [3.248, 7.188, 24.824], [7.086, 8.787, 19.058], [4.395, 1.936, 24.403], [3.511, 3.677, 17.726], [1.808, 0.184, 23.299], [3.724, 2.097, 20.096], [3.247, 0.183, 24.825], [1.853, 0.05, 21.087], [0.396, 8.936, 22.813], [5.688, 7.185, 24.77], [8.144, 6.932, 19.23], [3.774, 5.121, 16.52], [3.247, 3.688, 24.834], [4.396, 5.435, 24.403], [8.605, 9.961, 18.212], [5.647, 8.93, 22.81], [1.589, 1.564, 18.528], [4.754, 1.484, 12.353], [5.106, 8.664, 15.128], [0.403, 5.43, 22.82], [9.582, 8.319, 19.455], [0.438, 0.179, 24.773], [8.17, 8.932, 23.017], [8.433, 5.355, 12.496], [1.723, 4.799, 12.645], [5.159, -0.236, 16.066], [1.377, 7.113, 21.087], [7.044, 9.223, 11.507], [10.006, 7.595, 16.172], [5.671, 9.874, 10.59], [4.401, 1.647, 14.087], [9.767, 9.318, 16.754], [6.54, 5.451, 18.888], [2.597, 4.579, 14.119], [0.5, 8.077, 14.551], [6.752, 10.175, 16.861], [3.795, 5.946, 14.358], [5.782, 1.388, 15.192], [4.716, -0.136, 20.064], [8.337, 8.309, 14.474], [6.638, 7.798, 12.462], [8.106, 6.699, 13.891], [8.62, 6.978, 17.243], [6.694, 3.936, 17.795], [5.731, 4.364, 16.362], [10.335, 1.739, 18.956], [9.336, 6.011, 14.983], [9.041, 5.567, 20.223], [3.616, 0.29, 14.808], [3.731, 3.248, 14.268], [10.572, 3.352, 19.495]]}, "run_times": ["melt and quench of 2 cells with the learned potential PET-MAD, 64 runs (172 atoms): 2,213 to 8,244 s each on 4 vCPUs (AMD EPYC, Intel Xeon).", "r²SCAN relaxation, 128 runs (172 atoms): 115 to 1,035 s each on 16 vCPUs (AMD EPYC, Intel Xeon).", "HSE06 single point, 4 runs (172 atoms): 483 to 725 s each on 16 vCPUs (AMD EPYC, Intel Xeon)."]}